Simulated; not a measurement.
{"formula": "CaAl12O19", "space_group": "P6_3/mmc", "property": "Seebeck coefficient against doping and temperature", "of": {"carriers": "holes"}, "method": {"name": "Boltzmann equation at a constant relaxation time, on HSE06's bands with spin–orbit coupling, as our own script fitted them to its levels and r²SCAN's", "program": "The DFT code and BoltzTraP2 26.3.1", "known_error": "In our only tests with gaps over 1 eV in r²SCAN, on three oxides and TiCoSb, whose gaps reach 2.2 eV, it fell short of all 14 measured coefficients, typically by a third. Our checks add no k-points between the lines that a note describes, so a value can occasionally be off by several times what they show, above all where many bands cross near an edge, as in a supercell."}, "notes": ["Each mass is that of one parabolic band with as many holes and the same conductivity or Seebeck coefficient.", "While one sign of carrier conducts, the coefficient depends on how the relaxation time changes with energy, and not on its length. The second set of values has scattering in proportion to the density of states, which in doped crystals missed measurements by more, nearly always falling short, and sometimes had the wrong sign.", "The highest power factor is sought among the dopings of 10¹⁷ to 10²¹ per cm³ that give the coefficient the carriers' own sign, and leave the Fermi level within 0.5 eV of the gap.", "Doping only moves the Fermi level in the static crystal's bands, which is crude at 10²¹ per cm³. Phonon drag and polarons are left out, and whether the crystal can be so doped or so heated isn't calculated.", "The remaining notes are on the crystal's structure and ground state.", "The gap in r²SCAN is typically 20 to 30% too narrow, by our tests."], "caution": "Some of these results are doubtful; see the notes after them.", "values": {"net_doping_per_cm3": [1e+18, 1e+19, 1e+20, 1e+21], "seebeck_coefficient_microvolt_per_K": {"300 K": [566, 368, 171, 14], "600 K": [622, 424, 226, 40], "900 K": [659, 461, 263, 73]}, "seebeck_coefficient_with_scattering_by_density_of_states_microvolt_per_K": {"300 K": [556, 357, 159, -21], "600 K": [602, 403, 203, -2], "900 K": [632, 434, 234, 30]}, "seebeck_coefficient_by_axis_microvolt_per_K": {"a": {"300 K": [566, 368, 171, 14], "600 K": [622, 423, 225, 38], "900 K": [657, 459, 261, 68]}, "c": {"300 K": [null, null, null, null], "600 K": [null, null, null, null], "900 K": [null, null, null, null]}}, "conductivity_over_relaxation_time_1e18_per_ohm_m_s": {"300 K": [0.017, 0.17, 1.6, 9.2], "600 K": [0.014, 0.14, 1.3, 7.6], "900 K": [0.01, 0.1, 0.96, 5.9]}, "conductivity_over_relaxation_time_by_axis_1e18_per_ohm_m_s": {"a": {"300 K": [0.025, 0.25, 2.4, 14], "600 K": [0.021, 0.2, 2.0, 11], "900 K": [0.015, 0.15, 1.4, 8.7]}, "c": {"300 K": [null, null, null, null], "600 K": [null, null, null, null], "900 K": [null, null, null, null]}}, "fermi_level_below_the_valence_band_top_eV": {"300 K": [-0.12, -0.06, 0.01, 0.19], "600 K": [-0.28, -0.16, -0.03, 0.16], "900 K": [-0.47, -0.29, -0.1, 0.13]}, "conductivity_mass_in_electron_masses": {"300 K": [1.7, 1.7, 1.7, 3.1], "600 K": [2.1, 2.1, 2.1, 3.7], "900 K": [2.8, 2.8, 2.9, 4.7]}, "seebeck_mass_in_electron_masses": {"300 K": [1.8, 1.7, 1.6, 0.47], "600 K": [1.4, 1.4, 1.3, 0.67], "900 K": [1.2, 1.2, 1.2, 0.84]}, "highest_power_factor_over_relaxation_time_1e10_W_per_m_K2_s": {"300 K": 4.7, "600 K": 7.0, "900 K": 7.6}, "doping_at_that_power_factor_per_cm3": {"300 K": 1e+20, "600 K": 2e+20, "900 K": 2e+20}, "seebeck_coefficient_at_that_power_factor_microvolt_per_K": {"300 K": 174, "600 K": 186, "900 K": 194}, "gap_of_these_bands_eV": 6.39}, "structure": {"cell": {"a": 5.562, "c": 21.819}, "sites": [["Ca", "2c", "1/3", "2/3", 0.25], ["Al", "2a", 0, 0, 0], ["Al", "2b", 0, 0, 0.25], ["Al", "4f", "1/3", "2/3", 0.5283], ["Al", "4f", "1/3", "2/3", 0.6912], ["Al", "12k", 0.1683, 0.3366, 0.1095], ["O", "4e", 0, 0, 0.1501], ["O", "4f", "1/3", "2/3", 0.0546], ["O", "6h", 0.8184, 0.6368, 0.25], ["O", "12k", 0.155, 0.31, 0.5523], ["O", "12k", 0.4966, 0.9932, 0.1494]], "relaxed_in": "r²SCAN", "starting_structure": "a calculated one from the Materials Project"}, "ground_state": {"method": "r²SCAN", "program": "dft", "energy_above_hull_meV_per_atom": 3, "magnetic_order": "none"}, "notes_on_the_results": {"notes": ["The bands are r²SCAN's, corrected by a fit to HSE06's own levels at 32 k-points. Near the edges the fit misses a point that is left out of it by about 3 meV, on average.", "The bands have a gap of 6.39 eV, against a gap of 5.42 eV in r²SCAN with spin–orbit coupling.", "The sums count the calculated bands' states within 1.2 eV of the band edges, with BoltzTraP2's limit on the Fermi function's argument (fd._FD_XMAX) set to 60. For the second set, our script finds the mean squared velocity at each energy in bins of 0.005 meV, on up to eight randomly shifted k-meshes.", "BoltzTraP2 interpolated the bands from 117 k-points that symmetry leaves distinct, and misses further points near the edges by about 1 meV. The crystal's lattice planes lie up to 21.8 Å apart, so each k-point near a band edge was put on a line of 16 across the zone, at right angles to those planes. As a check, the sums were repeated with lines of half as many, and with a Fourier series that is smoother from one line to the next, each time with other random shifts. That changes the given tables of Seebeck coefficients and conductivities by 5% or less, with a coefficient's size taken as at least 86 μV/K and at most 500. Any that it changes by over 5%, or doesn't give, is null, as is an axis's coefficient wherever its conductivity is. So is any mass or power factor that rests on one, or itself changes by over 10%, or whose best doping isn't settled. The values along an axis are null wherever it conducts under 2% as well as the best, since the fit's errors of a few meV can exceed the bands' own dispersion along it.", "The values without an axis are for grains of all orientations side by side. It can conduct under 5% as well along c as it does at best, so the coefficient there is of little use."]}, "run_times": {"this_property": ["r²SCAN+SOC single point with band energies, 6 runs (64 atoms, 32 k-points): from 40 s (bands at 3 k-points) to 4.4 min (bands at 47 k-points) on 16 vCPUs, summing to 11 min.", "Gaussian-process model of a hybrid's correction to the bands, 3 runs: 1 s each on 4 vCPUs (AMD EPYC), summing to 3 s.", "HSE06+SOC single point with band energies, 5 runs (64 atoms, 9 k-points, light settings): from 8.1 min (bands at 5 k-points) to 12 min (bands at 6 k-points) on 8 vCPUs (AMD EPYC), summing to 53 min.", "BoltzTraP2, band interpolation and Boltzmann transport, 3 runs (64 atoms, 18 bands): from 25 s (65 irreducible k-points) to 54 s (117 irreducible k-points) on 4 vCPUs (Intel Xeon), summing to 2.1 min.", "Together these used 10 vCPU-hours."]}}